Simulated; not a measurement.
{"reaction": "[RuF₄(H₂O)₂] + e⁻ ⇌ [RuF₄(H₂O)₂]⁻", "what": "Reduction of Ru(IV) with 4 × fluoride, at a net charge of 0, to Ru(III), with no proton", "ligand": {"name": "fluoride", "as_a_neutral_molecule": "HF", "SMILES_without_its_movable_protons,_and_with_its_donors_numbered": "[F-:1]"}, "about": "An equilibrium in water at 25 °C and infinite dilution, of the sort that decides what wet etches, cleans and polishes dissolve and keep in solution. A complex here has one central atom, and is given in its lowest form found, with whatever number of bound waters that has. Ions and ligands are crossed to fill series, so many of these species would really precipitate, polymerise or react further, or form too slowly to be seen, and none of that is considered.", "series": ["Reduction of M(IV) with 4 × fluoride, at a net charge of 0, to M(III), with no proton", "Reduction of Ru(IV) with 4 × L, at a net charge of 0, to Ru(III), with no proton", "Reduction of Ru(IV) with n × fluoride, at a net charge of 0, to Ru(III), with no proton", "Reduction of Ru(IV) with 4 × fluoride, at a net charge of q, to Ru(III), with no proton"], "method": {"solvent": "There are two models of the water, both inside a continuum. The fuller one gives each solute 12 explicit outer waters, beyond any that are bound to its centre. The other has no outer waters. The continuum has no hydrogen bonds, and hydrates small or highly charged ions too weakly, so without outer waters a reaction that neutralises charge is often too favourable by many powers of ten.", "structures": "The learned potential OrbMol-v2, with a cheap continuum and corrections from DFT, searched the number of bound waters, the donors, the protons' places, the shape and the conformation. The lowest forms were then relaxed in B3LYP-D4 by PySCF, in C-PCM water with SMD's radii, with def2-SVP on H to F, def2-TZVP on heavier atoms (less the main groups' f functions), and diffuse functions on N, chalcogens and halogens. They were ranked by their free energy in ωB97M-V, the main method, less 8 kJ/mol for each bound water, which is our estimate of its gain from outer waters. The lowest was given outer waters, as were any close second and any likely form with one or two more bound waters, which may last only among outer ones. The lowest of those was then taken, by that method and the potential's vibrations, or by DFT's own where those were in doubt. It's used in every method. The model with no outer waters uses the form from which that cluster was begun, which needn't be its own lowest. Except under its clusters, a species is described below as it is with no outer waters.", "outer_waters": "The learned potential searched about 250 arrangements of the outer waters on that form, and B3LYP-D4 relaxed the whole of the likeliest cluster in which the solute keeps its protons and ligands. Its vibrations are from one-sided differences of DFT's forces, less the potential's estimate of their anharmonic error. A solute X has the chemical potential of X(H₂O)₁₂, less that of (H₂O)₁₂ at a twelfth of the liquid's concentration. One minimum so stands for the liquid's many arrangements. Bound waters may come off as it relaxes, which leaves more than 12 outer ones, and those further ones are subtracted at water's own chemical potential. The solute's conformation isn't searched again among the waters, so it may keep an inner hydrogen bond that they would really open. A free ligand, or an ion with only water's ligands, usually has the mean of two or three independent searches. Any CCSD(T) value with outer waters is ωB97M-V's, plus what CCSD(T) changes in the reaction without them, in which each proton is for this counted as H₃O⁺ less H₂O. There is none if a species has another form among the waters.", "free_energies": "All methods share the terms for nuclear motion: a rigid rotor with B3LYP-D4's unscaled harmonic vibrations, from differences of its forces, with Grimme's free-rotor entropy for modes under about 100 cm⁻¹. Small imaginary wavenumbers, which waters' nearly free turns often give, count as real. The terms include the spin's multiplicity and the symmetry number, which for a complex and its clusters is that of its donors on the nearest ideal polyhedron, halved if it's chiral and its ligand isn't. A linear complex has the whole molecule's, if that is larger. Other forms, conformers and orbital degeneracy aren't counted. Solutes are at 1 mol/L, and water is the pure liquid.", "stand_ins": "So it searched again, with a closed-shell element standing in for the centre, for the forms and outer waters of [RuF₄(H₂O)₂]⁻. DFT relaxed both results with the real element, and the second was taken if it was clearly lower or a new form.", "energies": "Final energies are single points by PySCF, in the def2-TZVPD basis with density fitting, in SMD's continuum of water at 25 °C, with SMD18's radii for Br and I and at least 2 Å for each metal. Elements past Kr have def2's scalar-relativistic core potentials, and there is no other relativity, no spin–orbit coupling and no counterpoise correction. The second continuum is C-PCM, with 1.2 times the van der Waals radii (1.32 Å for H, and at least 2.4 Å for metals) and no surface tensions. The values in a vacuum are on the same structures. There most ions with two or more negative charges don't bind their last electrons, which only the basis holds in. Open shells are unrestricted. Several fillings of the centre's open shell were tried where its levels lie close.", "water": "With outer waters, a water molecule's chemical potential is the step from (H₂O)₁₂ to (H₂O)₁₃, by the means of about 16 searches of each. Without them, it's that of one molecule in the continuum, at 55.34 mol/L.", "protons": "With outer waters, the proton's chemical potential is calculated, as the step from (H₂O)₁₂ to H⁺(H₂O)₁₂. Without them it isn't calculated: its hydration free energy is −1112.5 kJ/mol, which Tissandier and colleagues derived from measurements (as given by Kelly, Cramer and Truhlar, J. Phys. Chem. B 111, 408).", "electrons": "The electron is at the standard hydrogen electrode, with H₂ gas at 1 bar calculated in the same method.", "properties": "Charges, spins and Wiberg's bond orders are of ωB97M-V's orbitals in SMD, in intrinsic atomic orbitals that are built on the free atoms' Hartree–Fock orbitals. The frontier levels are that calculation's too, where the lowest empty one is often a diffuse state, and the dipole is about the centre of mass.", "tests": "Of 464 species that were searched again with twice the starts, 13 came out over 14 kJ/mol lower with outer waters, which is 2.5 powers of ten in a constant, and 13 as much higher. The largest fall was 25 kJ/mol. Of 925 searches of outer waters on ions that had several, 1 ended over 25 kJ/mol above their middle one, or the lower of two. Such a stray is left out, but wouldn't be noticed in a complex with a ligand, which nearly always has only one. In 189 reactions with no outer waters, ωB97M-V/def2-QZVPPD was 2.9 kJ/mol from the main method on average (4.2% of their free energies' mean size). In 189 reactions with no outer waters, ωB97M-V by Psi4 was 0.9 kJ/mol from the main method on average (1.3% of their free energies' mean size).", "runs": "The runs below include those on rival forms, whose warnings needn't apply to the forms that are used."}, "results": [{"model": "with 12 outer waters", "equation": "[RuF₄(H₂O)₂] + e⁻ ⇌ [RuF₄(H₂O)₂]⁻", "known_error": "Against 76 potentials that were measured, or follow from measured constants, ωB97M-V's values with 12 outer waters were 0.20 V off on average (34% of their mean size), with a mean error of +0.12. The other methods' average misses were: PBE0-D3(BJ) 0.19, r²SCAN-D4 0.31, CCSD(T) 0.08 (on 12). Between like-charged cases that differ only in the ion or the ligand, the 104 changes were off by 35% of their measured mean size, and 96% of the 83 of 0.2 V or more had the right sign. Within one oxidation state, the 46 changes were off by 14% of their measured mean size, and 100% of the 35 of 0.2 V or more had the right sign. The check of ωB97M-V, whose marks were 0.3 V, 50% and 85%, was passed. For the 5 with this case's charges, the mean error was +0.05, with a standard deviation of 0.33. Too few have this ion or this ligand to give an error for those.", "scatter": "Independent searches of one solute's outer waters scatter by about 6 kJ/mol, which here is a standard deviation of about 0.08 in the value.", "standard potential against the hydrogen electrode, in V": {"ωB97M-V": 1.14, "PBE0-D3(BJ)": 0.79, "r²SCAN-D4": 0.36}, "agreement": "The 3 methods agree in sign, and span 0.78, or 68% of ωB97M-V's value. They share the structures and the model of the water, whose errors aren't in that spread."}, {"model": "with no outer waters", "equation": "[RuF₄(H₂O)₂] + e⁻ ⇌ [RuF₄(H₂O)₂]⁻", "known_error": "Against 76 potentials that were measured, or follow from measured constants, ωB97M-V's values with no outer waters were 0.47 V off on average (83% of their mean size), with a mean error of +0.43. The other methods' average misses were: PBE0-D3(BJ) 0.36, r²SCAN-D4 0.27, LC-ωPBE-D3(BJ) 0.44, CCSD(T) 0.29 (on 12). Between like-charged cases that differ only in the ion or the ligand, the 104 changes were off by 29% of their measured mean size, and 99% of the 83 of 0.2 V or more had the right sign. Within one oxidation state, the 46 changes were off by 18% of their measured mean size, and 100% of the 35 of 0.2 V or more had the right sign. The check of ωB97M-V, whose marks were 0.3 V, 50% and 85%, was missed. For the 5 with this case's charges, the mean error was +0.32, with a standard deviation of 0.23. Too few have this ion or this ligand to give an error for those.", "standard potential against the hydrogen electrode, in V": {"ωB97M-V": 0.95, "PBE0-D3(BJ)": 0.46, "r²SCAN-D4": 0.06, "LC-ωPBE-D3(BJ)": 0.65}, "agreement": "The 4 methods agree in sign, and span 0.89, or 94% of ωB97M-V's value. They share the structures and the model of the water, whose errors aren't in that spread.", "in_another_continuum": {"ωB97M-V in C-PCM": 1.06}}], "free_energy's_parts_kJ_per_mol, with H₂ as the reductant": {"ωB97M-V energy in a vacuum": 1219.4, "ωB97M-V SMD solvation": -176.6, "the protons' cited hydration": -1112.5, "B3LYP-D4 nuclear motion, with spin and symmetry": -22.2, "total with no outer waters": -92.0, "ωB97M-V change to the model with outer waters": -17.6, "total with 12 outer waters": -109.6}, "species": [{"species": "[RuF₄(H₂O)₂]", "spin": "triplet", "spins_tried": ["triplet", "singlet"], "ωB97M-V_⟨S²⟩": 2.008, "coordination_number": 6, "shape": "octahedral", "opposite_each_other": ["F and F", "F and H₂O", "F and H₂O"], "bonds_to_the_centre": [{"donor": "F", "B3LYP-D4_lengths_Å": [1.881, 1.881, 1.918, 1.919], "ωB97M-V_bond_orders": [0.61, 0.61, 0.54, 0.54]}, {"donor": "H₂O", "B3LYP-D4_lengths_Å": [2.067, 2.069], "ωB97M-V_bond_orders": [0.34, 0.34]}], "ωB97M-V_charges_e": {"Ru": 1.89, "F, on average": -0.59, "H₂O, on average": 0.23}, "ωB97M-V_spin_on_the_centre": 1.67, "most_positive_proton": {"on": "O", "ωB97M-V_charge_e": 0.456, "B3LYP-D4_bond_length_Å": 0.975}, "ωB97M-V_levels_eV": {"highest filled": -10.482, "lowest empty": -1.726}, "ωB97M-V_dipole_D": 13.46, "ωB97M-V_SMD_solvation_energy_kJ_per_mol": -181.0, "B3LYP-D4_zero_point_energy_kJ_per_mol": 156.3, "symmetry_number": 2, "searched": {"relaxations by the learned potential": 352, "constitutions ranked by DFT": 16, "forms that DFT began to relax": 17}, "B3LYP-D4_harmonic_wavenumbers_cm⁻¹": "139 166 174 175 190 199 208 220 232 245 257 418 419 537 544 553 556 589 600 795 810 1586 1593 3694 3696 3769 3772", "B3LYP-D4_atoms_Å": "Ru 0.000 0.000 0.000; F 0.257 0.610 1.761; F -0.288 -0.524 -1.783; F -0.863 -1.588 0.645; F 1.697 -0.894 0.022; O -1.837 0.951 -0.046; O 0.952 1.709 -0.667; H -2.520 0.590 0.549; H -1.829 1.918 0.079; H 0.415 2.349 -1.170; H 1.780 1.574 -1.165", "its_clusters_with_outer_waters": [{"hydrogen_bonds_given_to_the_outer_waters": 4, "hydrogen_bonds_taken_from_them": 4, "ωB97M-V_charge_on_them_e": 0.33, "B3LYP-D4_bonds_to_the_centre_Å": {"F": [1.908, 1.923, 1.925, 1.957], "H₂O": [1.989, 2.01]}, "ωB97M-V_chemical_potential_less_that_with_no_outer_waters_kJ_per_mol": -33.3}], "the_first_cluster's_B3LYP-D4_atoms_Å": "Ru 0.000 0.000 0.000; F 1.563 0.318 1.074; F -1.563 -0.330 -1.043; F -0.567 -1.386 1.259; F 0.950 -1.327 -1.021; O -1.009 1.345 1.101; O 0.598 1.362 -1.321; H -0.938 1.278 2.106; H -0.997 2.335 0.854; H 0.030 2.154 -1.572; H 1.602 1.561 -1.491; O -3.153 1.872 -1.793; H -3.480 2.287 -0.959; H -2.695 1.057 -1.510; O 4.260 0.810 0.449; H 4.343 1.646 0.959; H 3.402 0.449 0.737; O 1.706 2.412 2.875; H 0.938 2.149 3.424; H 1.686 1.755 2.151; O -1.138 3.867 0.584; H -0.941 3.956 -0.374; H -0.433 4.349 1.090; O 2.943 4.418 -0.453; H 2.010 4.546 -0.222; H 3.365 4.107 0.382; O 3.022 1.984 -1.722; H 3.554 1.496 -1.045; H 3.012 2.911 -1.371; O 0.768 4.904 2.181; H 1.479 5.468 1.842; H 1.196 4.040 2.401; O -0.935 3.344 -2.073; H -1.810 2.864 -2.112; H -0.766 3.713 -2.952; O -0.683 1.251 3.708; H -1.434 1.501 4.268; H -0.472 0.302 3.920; O 4.127 3.287 1.807; H 4.824 3.714 2.329; H 3.399 3.097 2.434; O 0.051 -1.330 3.876; H -0.517 -1.951 4.356; H -0.156 -1.472 2.925; O -3.865 3.279 0.497; H -4.105 2.727 1.256; H -2.949 3.582 0.683"}, {"species": "[RuF₄(H₂O)₂]⁻", "spin": "doublet", "spins_tried": ["doublet", "quartet"], "ωB97M-V_⟨S²⟩": 0.752, "coordination_number": 6, "shape": "octahedral", "opposite_each_other": ["F and F", "F and F", "H₂O and H₂O"], "bonds_to_the_centre": [{"donor": "F", "B3LYP-D4_lengths_Å": [1.989, 1.989, 1.989, 1.99], "ωB97M-V_bond_orders": [0.43, 0.43, 0.43, 0.43]}, {"donor": "H₂O", "B3LYP-D4_lengths_Å": [2.115, 2.115], "ωB97M-V_bond_orders": [0.3, 0.3]}], "ωB97M-V_charges_e": {"Ru": 1.5, "F, on average": -0.71, "H₂O, on average": 0.18}, "ωB97M-V_spin_on_the_centre": 0.89, "most_positive_proton": {"on": "O", "ωB97M-V_charge_e": 0.435, "B3LYP-D4_bond_length_Å": 0.974}, "ωB97M-V_levels_eV": {"highest filled": -8.377, "lowest empty": 0.423}, "ωB97M-V_dipole_D": 0.12, "ωB97M-V_SMD_solvation_energy_kJ_per_mol": -357.7, "B3LYP-D4_zero_point_energy_kJ_per_mol": 150.7, "symmetry_number": 8, "searched": {"relaxations by the learned potential": 1760, "constitutions ranked by DFT": 40, "forms that DFT began to relax": 58}, "other_forms": [{"form": "[RuF₄]⁻", "spin": "quartet", "shape": "square planar", "donors": {"F": 4}, "free_energy_above_it_with_no_outer_waters_kJ_per_mol": {"ωB97M-V": 33.7, "PBE0-D3(BJ)": 0.5, "r²SCAN-D4": -12.3, "LC-ωPBE-D3(BJ)": 12.9}}], "B3LYP-D4_harmonic_wavenumbers_cm⁻¹": "26i 67 115 127 157 167 185 206 207 207 230 396 409 450 466 466 508 589 610 686 741 1594 1597 3713 3715 3782 3783", "B3LYP-D4_atoms_Å": "Ru 0.000 0.000 0.000; F -0.994 -1.245 1.192; F 0.992 1.244 -1.195; F 0.984 -1.545 -0.777; F -0.982 1.544 0.778; O 1.482 0.220 1.494; O -1.481 -0.217 -1.495; H 1.368 1.053 1.985; H 1.413 -0.480 2.167; H -1.374 0.450 -2.196; H -1.403 -1.074 -1.950", "its_clusters_with_outer_waters": [{"hydrogen_bonds_given_to_the_outer_waters": 4, "hydrogen_bonds_taken_from_them": 7, "ωB97M-V_charge_on_them_e": -0.08, "B3LYP-D4_bonds_to_the_centre_Å": {"F": [1.978, 1.995, 2.005, 2.008], "H₂O": [2.099, 2.1]}, "ωB97M-V_chemical_potential_less_that_with_no_outer_waters_kJ_per_mol": -58.0}], "the_first_cluster's_B3LYP-D4_atoms_Å": "Ru 0.000 0.000 0.000; F -0.989 -1.562 0.748; F 0.992 1.569 -0.757; F 1.491 -1.217 -0.571; F -1.460 1.198 0.588; O 0.957 0.289 1.847; O -0.828 -0.300 -1.905; H 0.848 1.209 2.214; H 0.678 -0.332 2.574; H -1.467 0.375 -2.249; H -1.216 -1.206 -2.083; O -1.724 -2.770 -2.367; H -0.903 -3.208 -2.041; H -2.365 -2.862 -1.620; O -3.836 1.482 -0.563; H -3.528 1.600 -1.488; H -2.988 1.360 -0.073; O 0.276 -1.407 3.841; H 0.330 -2.259 3.341; H 0.981 -1.456 4.505; O 0.768 2.818 2.740; H 1.255 2.957 3.566; H 1.341 3.205 2.030; O -0.408 3.355 -2.202; H 0.171 3.695 -2.901; H 0.143 2.707 -1.704; O -5.215 -0.847 -0.477; H -4.731 0.022 -0.490; H -5.844 -0.776 0.257; O -2.394 1.680 -2.920; H -1.701 2.379 -2.782; H -2.556 1.636 -3.874; O 0.696 -3.686 -1.348; H 0.521 -4.128 -0.503; H 1.012 -2.791 -1.088; O -3.260 -2.754 -0.081; H -2.497 -2.272 0.307; H -3.968 -2.075 -0.190; O 2.923 -2.545 1.254; H 3.223 -1.943 1.952; H 2.476 -1.963 0.595; O 0.402 -3.483 2.037; H 1.330 -3.272 1.787; H -0.132 -2.871 1.484; O 2.205 3.558 0.543; H 1.839 2.794 0.038; H 3.152 3.371 0.635"}], "run_times": ["a search by a learned potential (OrbMol-v2, with a cheap continuum), with single points and forces by B3LYP-D4 in C-PCM water in PySCF, 4 runs (11 to 14 atoms): 140 to 262 s each on 8 vCPUs (AMD EPYC, Intel Xeon).", "relaxation of the likeliest forms by B3LYP-D4 in C-PCM water, in PySCF, 12 runs (8 to 14 atoms): 157 to 931 s each on 8 vCPUs (AMD EPYC, Intel Xeon).", "a search by a learned potential (OrbMol-v2, with a cheap continuum), with single points by B3LYP-D4 in C-PCM water in PySCF, 5 runs (3 to 14 atoms): 18 to 130 s each on 8 vCPUs (AMD EPYC).", "relaxation of the likeliest forms by B3LYP-D4 in C-PCM water, in PySCF (3 atoms): 17 s on 4 vCPUs (AMD EPYC).", "vibrations by B3LYP-D4 in C-PCM water, in PySCF, 3 runs (2 to 5 atoms): 5 to 51 s each on 4 vCPUs (AMD EPYC, Intel Xeon).", "def2-TZVPD single points in PySCF, in four functionals in SMD water, and in ωB97M-V also in C-PCM and a vacuum, 19 runs (2 to 14 atoms): 5 to 429 s each on 4 vCPUs (AMD EPYC, Intel Xeon).", "vibrations by B3LYP-D4 in C-PCM water, in PySCF, 2 runs (11 atoms): 89 to 109 s each on 16 vCPUs (AMD EPYC).", "a search of outer waters by a learned potential (OrbMol-v2, with a cheap continuum), 2 runs (47 atoms): 732 to 924 s each on 32 vCPUs (AMD EPYC).", "relaxation with outer waters by B3LYP-D4 in C-PCM water, in PySCF, 3 runs (47 atoms): 832 to 1,453 s each on 16 vCPUs (AMD EPYC).", "vibrations with outer waters by B3LYP-D4 in C-PCM water, in PySCF, 4 runs (47 atoms): 1,567 to 1,927 s each on 32 vCPUs (AMD EPYC, Intel Xeon).", "def2-TZVPD single points in PySCF, in three functionals in SMD water, 2 runs (47 atoms): 978 to 1,104 s each on 16 vCPUs (AMD EPYC, Intel Xeon).", "a search by a learned potential (OrbMol-v2, with a cheap continuum and a closed-shell stand-in for the centre), with single points by B3LYP-D4 in C-PCM water in PySCF, 2 runs (8 atoms): 61 to 62 s each on 8 vCPUs (Intel Xeon).", "a search by a learned potential (OrbMol-v2, with a cheap continuum and a closed-shell stand-in for the centre), with single points and forces by B3LYP-D4 in C-PCM water in PySCF, 2 runs (11 atoms): 158 to 168 s each on 8 vCPUs (AMD EPYC, Intel Xeon).", "a search of outer waters by a learned potential (OrbMol-v2, with a cheap continuum), with a closed-shell stand-in for the centre (47 atoms): 1,444 s on 32 vCPUs (AMD EPYC).", "relaxation by B3LYP-D4 in C-PCM water, in PySCF (2 atoms): 17 s on 4 vCPUs (AMD EPYC)."]}